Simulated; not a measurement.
{"formula": "CuNiSnO4", "space_group": "Imma", "property": "Bader charges", "method": {"name": "r²SCAN+U (U = 3 eV on Cu and 2.4 eV on Ni), with Bader's analysis of the density", "program": "our DFT code", "known_error": "In our tests on over 100 crystals, our DFT code's and VASP's mean charges of an element differed by 0.01 e in the median, and by about 0.3 e at most, in perchlorates, where our DFT code's match a calculation with all the electrons."}, "notes": ["A Bader charge is not an oxidation state: in a salt it's usually smaller, and in an alloy it also counts how the atoms share the space.", "Our own script averages the atoms' charges, and gives any maximum of the density on a bond between two like atoms of a non-metal or metalloid to those atoms.", "The values leave out spin–orbit coupling.", "The remaining notes are on the crystal's structure and ground state.", "In our tests on ten oxides and oxychlorides of divalent Cu, the gap in r²SCAN with a U missed measured ones by 0.4 eV on average, and was from 1.0 too narrow to 0.4 too wide.", "r²SCAN+U can choose the wrong magnetic order, or give one to a crystal that really has none.", "Where Cu is beyond divalent, the gap and the moments can be false: r²SCAN with a U gave both to LaCuO₃, whose films are paramagnetic metals (Wang et al., arXiv:2504.07369, 2025)."], "values": {"mean_charges_e": {"Cu": 1.24, "Ni": 1.31, "Sn": 2.52, "O": -1.27}, "mean_basin_volumes_Å3": {"Cu": 11.2, "Ni": 8.6, "Sn": 9.8, "O": 12.2}}, "structure": {"cell": {"a": 6.118, "b": 6.34, "c": 8.102}, "sites": [["Cu", "4e", 0, 0.25, 0.6439], ["Ni", "4c", 0.25, 0.25, 0.25], ["Sn", "4a", 0, 0, 0], ["O", "8h", 0, 0.0294, 0.2508], ["O", "8i", 0.2237, 0.25, -0.0066]], "relaxed_in": "r²SCAN+U (U = 3 eV on Cu and 2.4 eV on Ni)", "starting_structure": "a calculated one from the Alexandria database"}, "ground_state": {"method": "r²SCAN+U", "program": "our DFT code", "energy_above_hull_meV_per_atom": 87, "magnetic_order": "antiferromagnetic"}, "run_times": {"this_property": ["Our DFT code, r²SCAN+U single point with Bader charges (28 atoms, 144 k-points, spin-polarised): 57 s on 16 vCPUs (AMD EPYC)."]}}